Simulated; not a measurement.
{"formula": "Mg2Pd4AuSb", "space_group": "R-3m", "property": "relaxed structure and formation energy", "method": {"name": "r²SCAN", "program": "dft", "known_error": "On alloys and other crystals with few anions or none in our tests, it missed measured formation enthalpies by 0.05 eV per atom and volumes by 1.5% on average. Its competing phases and elements may have used any of our builds. Put on one zero, their energies agreed within 0.13 meV per atom in nine of ten, but about one magnetic run in fifty ended in another state."}, "notes": ["A learned potential took the relaxation's first steps, and DFT finished it. No distortion of lower symmetry was looked for, except any that an order of spins or orbitals brings, so the crystal may be unstable against one.", "The values with spin–orbit coupling rest on a further run, with no atom moved. All the others leave it out.", "The hull is built from a list of measured and predicted phases of these elements, in the same method. Most of those were relaxed by a learned potential and then loosely by DFT, which in a few left the potential's cell as it was.", "In our tests the cohesive energies of 22 transition metals missed by 0.4 eV per atom on average, and a compound carries its elements' errors in proportion.", "The states at the Fermi level are averaged over about 0.1 eV.", "A label such as Pd1 counts that element's sites, in the structure's order.", "Our list of phases has no other structure of this formula, so none was compared."], "values": {"formation_energy_eV_per_atom": -0.569, "energy_above_hull_meV_per_atom": 40, "cohesive_energy_eV_per_atom": 3.79, "band_gap_eV": 0.0, "states_at_fermi_level_per_eV_per_atom": 0.35, "unenhanced_sommerfeld_coefficient_mJ_per_K2_per_mol_of_atoms": 0.83, "density_g_per_cm3": 10.01, "volume_Å3_per_atom": 16.44, "magnetic_order": "none", "formation_energy_with_spin_orbit_eV_per_atom": -0.565, "band_gap_with_spin_orbit_eV": 0.0, "states_at_fermi_level_with_spin_orbit_per_eV_per_atom": 0.36, "dimensions_of_bonding": 3, "is_polar": false, "nearest_neighbours_Å": {"Pd–Sb": 2.68, "Mg–Pd": 2.7, "Pd–Au": 2.81}, "neighbours": {"Mg": "8 Pd (4 at 2.70, 1 at 2.85 and 3 at 2.88 Å) and 3 Au at 3.11 Å", "Pd1": "3 Sb at 2.74 Å, 4 Mg (1 at 2.85 and 3 at 2.88 Å), 1 Au at 2.88 Å and 6 Pd (3 at 3.09 and 3 at 3.21 Å)", "Pd2": "1 Sb at 2.68 Å, 4 Mg at 2.70 Å, 3 Au at 2.81 Å and 3 Pd at 3.21 Å", "Au": "8 Pd (6 at 2.81 and 2 at 2.88 Å) and 6 Mg at 3.11 Å", "Sb": "8 Pd (2 at 2.68 and 6 at 2.74 Å) [cube]"}, "shortest_distances_of_other_pairs_Å": {"Mg–Sb": 3.31}, "lowest_mixture_of_other_formulas": [{"formula": "Mg2Pd5Sb", "space_group": "Pbam", "share_of_atoms": 0.625, "formation_energy_eV_per_atom": -0.639, "structure_is_from": "Alexandria"}, {"formula": "MgPdAu2", "space_group": "P4/mmm", "share_of_atoms": 0.25, "formation_energy_eV_per_atom": -0.536, "structure_is_from": "Alexandria"}, {"formula": "MgPdSb", "space_group": "F-43m", "share_of_atoms": 0.094, "formation_energy_eV_per_atom": -0.668, "structure_is_from": "the Materials Project"}, {"formula": "PdSb", "space_group": "P6_3/mmc", "share_of_atoms": 0.031, "formation_energy_eV_per_atom": -0.429, "structure_is_from": "the Materials Project"}], "energy_above_that_mixture_meV_per_atom": 40}, "structure": {"cell": {"a": 4.527, "c": 22.233}, "sites": [["Mg", "6c", 0, 0, 0.2578], ["Pd", "6c", 0, 0, 0.1295], ["Pd", "6c", 0, 0, 0.3793], ["Au", "3a", 0, 0, 0], ["Sb", "3b", 0, 0, 0.5]], "relaxed_in": "r²SCAN", "before_relaxation": {"source": "a calculated one from the Alexandria database", "space_group": "R-3m", "cell": {"a": 4.569, "c": 22.395}, "sites": [["Mg", "6c", 0, 0, 0.2582], ["Pd", "6c", 0, 0, 0.13], ["Pd", "6c", 0, 0, 0.3797], ["Au", "3a", 0, 0, 0], ["Sb", "3b", 0, 0, 0.5]]}}, "notes_on_the_results": {"notes": ["The formation energy is relative to hcp Mg, fcc Pd (ferromagnetic in r²SCAN, unlike the real metal; the moments lower that metal by about 10 meV per Pd atom), fcc Au and rhombohedral Sb.", "No lower state came from starting with parallel spins."]}, "run_times": {"relaxation_and_ground_state": ["The learned potential PET-MAD, first guess at the structure, which DFT may not use (8 atoms): 13 s on 4 vCPUs (AMD EPYC).", "r²SCAN single point, 5 runs (8 atoms): from 9 s (256 k-points, light settings) to 23 s (864 k-points) on 4 vCPUs (AMD EPYC), summing to 73 s.", "r²SCAN relaxation (8 atoms, 256 k-points, 5 steps): 16 s on 4 vCPUs (AMD EPYC).", "r²SCAN single point with band energies (8 atoms, 392 k-points, bands at 180 k-points): 9 s on 16 vCPUs (AMD EPYC).", "r²SCAN single point with density of states (8 atoms, 196 k-points, 1,568-point k-mesh for the density of states): 28 s on 4 vCPUs (AMD EPYC).", "r²SCAN+SOC single point with density of states (8 atoms, 196 k-points, 1,568-point k-mesh for the density of states): 21 s on 16 vCPUs (AMD EPYC).", "Together these used 17 vCPU-minutes."]}}